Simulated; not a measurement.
{"formula": "CaRu2As2", "space_group": "I4/mmm", "property": "surface energy and work function", "of": {"face": "(1 0 1)", "termination": "half a plane of Ca, with Ru at 0.97 Å beneath it as cut"}, "method": {"name": "r²SCAN on a slab", "program": "dft", "known_error": "In our r²SCAN tests, work functions were 0.2 eV too low on average and up to 0.7 (37 faces of 16 crystals), and five elements' mean surface energies within 21% of measurement; compounds' are untested."}, "notes": ["The surface stress is rough: in our test on one face of a metal, it went from 0.8 to 1.9 N/m with the mesh and the thickness.", "The cut leaves half of one plane on each side, and a face that ends in a whole plane can have very different values.", "The cut breaks 17.1 Ca–As (3.26 Å), 8.6 Ru–As (2.41 Å) and 8.6 Ru–Ru (2.95 Å) bonds per nm², for the two new faces together.", "The slab is bare and stoichiometric. A learned potential (PET-OMat) chose its cut and starting positions, from which r²SCAN relaxed it. A reconstruction may have been missed, and no other thickness was tried."], "structure": {"cell": {"a": 4.179, "c": 10.365}, "sites": [["Ca", "2a", 0, 0, 0], ["Ru", "4d", 0, 0.5, 0.25], ["As", "4e", 0, 0, 0.3664]], "relaxed_in": "r²SCAN", "starting_structure": "a calculated one from the Materials Project", "slab": {"atoms": 40, "thickness_A": 15.5, "surface_cell": {"a": 4.18, "b": 11.18, "gamma": 90.0}}}, "values": {"surface_energy_J_per_m2": 1.6, "work_function_eV": 3.46, "tensile_surface_stress_averaged_over_directions_N_per_m": 0.3, "outer_atoms_move_out_from_slab_middle_A": {"Ca": -0.3}}, "ground_state": {"method": "r²SCAN", "program": "dft", "energy_above_hull_meV_per_atom": 0, "magnetic_order": "none"}, "notes_on_the_results": {"notes": ["Another cut of this face gives 1.48 J/m²."]}, "run_times": {"this_property": ["The learned potential PET-OMat, first guess at the structure, which DFT may not use (5 atoms): 9 s on 4 vCPUs (AMD EPYC).", "The learned potential PET-OMat, screening and relaxations of candidate slabs, 3 runs (at most 112 atoms): from 28 s (1 face) to 1.9 min (12 faces) on 16 vCPUs, summing to 3.1 min.", "r²SCAN relaxation in a fixed cell, 5 runs (cell with vacuum): from 17 s (15 atoms, 81 k-points, 5 steps) to 75 s (40 atoms, 36 k-points, 5 steps) on 16 vCPUs (AMD EPYC), summing to 3.9 min.", "r²SCAN single point, 4 runs: from 16 s (5 atoms, 13×13×13 k-mesh) to 65 s (5 atoms, 2,275 k-points) on 4 vCPUs (AMD EPYC), summing to 2.8 min.", "r²SCAN single point, 6 runs: from 24 s (10 atoms, 1,300 k-points) to 79 s (40 atoms, 65 k-points, cell with vacuum) on 16 vCPUs (AMD EPYC), summing to 5.0 min.", "Together these used 3.4 vCPU-hours.", "These runs were for 5 cuts of its faces together."]}}